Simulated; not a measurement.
{"film": "hydrogenated amorphous silicon carbonitride (SiCN:H) with 39% H", "gas": "NO", "method": "Plane-wave PAW DFT in VASP 6.6.1, at Γ, in fixed periodic cells with one neutral molecule or atom of the gas. The learned potential PET-MAD-S 1.6, with D3, proposed the sites and paths, and chose the optimiser's steps. It knows no spin, so it was shown N₂ in place of NO. The search can therefore miss places where NO takes an electron from the film or reacts with it. Any structure here was then relaxed on r²SCAN+rVV10's own forces, with a cutoff of 400 eV and VASP's standard PAW datasets for most non-metals. Those settings also gave the vibrations, and leave multiple bonds such as N₂'s about 1% too long. Energies are single points at those structures, with more accurate datasets and a cutoff of 600 eV, in r²SCAN+rVV10, rev-vdW-DF2, PBE0-D3(BJ) and r²SCAN. The last lacks long-range dispersion, and any of them may prefer another site or path than the first's. NO is held in its doublet, and DFT tried it both ways round at each proposed place. Energies have no zero-point or thermal term, unless they say so.", "cells": "The film is modelled by 5 periodic cells, with no surface, which were chosen from 12 for a low energy and a wide gap. Each was built from chosen groups, with no dangling bond, by Wooten, Winer and Weaire's bond switching on our own rough springs, at a chosen 1.9 g/cm³, so its chemistry is assumed, and a deposited film has more defects. The learned potential PET-MAD-S 1.6 then relaxed each, with or without a brief anneal, and kept whichever of 50 or more local disturbances lowered it, and r²SCAN+rVV10 relaxed it to zero stress. This case tried 5 of them, with their atoms relaxed again in VASP.", "check_against_measurements": "This case has no verdict of its own. r²SCAN+rVV10's medians, with zero-point energy, were compared with measurements by marks that were set beforehand. Plain, melt-quenched amorphous SiO₂ passes, against silica glass. For He, Ne, H₂, O₂, Ar and N₂ the barriers to diffusion are off by 0.11 eV (14%) on average, and the permeabilities, at 200 to 1,000 °C, by a factor of 5. With Kr too, the permeabilities' activation energies are off by 0.16 eV (19%). Ar's barriers are too high, and O₂'s and N₂'s too low. SiO₂ of ordinary density that was built by bond switching is too open: its permeabilities are about 30 times too high, and their activation energies just miss their mark of 25%. A looser set of four barriers to diffusion, whose real films may differ from these cells, is off by 44%, and misses its mark of 35%. He's in amorphous ZrSiO₄ is within 1%, and water's is too low by under 10% in SiO₂ and by about a quarter in porous SiCOH, but H₂'s in hydrogenated carbon is six times too high. Against membranes that probably have pores or defects, with no mark, the activation energies of He and H₂ in SiC:H are six to eight times too high, and in the most methylated SiCOH, He's is about 20% too high and CO₂'s a third of the measured one. So a deposited film may pass a gas far more easily than these cells do.", "known_errors": "These are of the barrier to permeation in r²SCAN+rVV10, with percentages of the values' mean size. A case's cells scatter by 0.42 eV (37%) on average, as a standard deviation, so a median of five is itself rough. In cells of 22 films, nearly all of light elements, eight k-points or single points in a second code (our DFT code) each moved it by under 0.01 eV (under 1%) on average. Relaxing at the final settings moved it by 0.02 eV (1%), mostly through one cell that fell by a fifth. In the learned potential, eight copies of the cell with one molecule lowered it by 0.04 eV (3%) on average, and by up to 0.12 eV, in the 20 that converged. A harder search from another seed gave the same value, to 0.03 eV, in 24 of 28 cells, a lower one in two, a higher one in one, and no path in one. ", "film_alone": {"atoms_in_a_cell": {"Si": 36, "N": 22, "C": 28, "H": 54}, "density_g_per_cm3": 1.9, "median_gap_at_Γ_eV": {"r²SCAN+rVV10": 3.89, "rev-vdW-DF2": 3.31, "PBE0-D3(BJ)": 5.46, "r²SCAN": 3.99}}, "definitions": "A cell's path is the lowest that was found on which the gas can go on without end, in any one direction, through the periodic film. A window is a narrow place between two voids, and a top is a maximum of the energy along a path. The barrier to permeation is the highest top's energy minus the free gas's, and is negative where the whole path lies below that. The barrier to diffusion is that top's energy minus the cell's lowest site's, for a gas that has come to equilibrium among the sites. The gas has to stay whole, with no new covalent bond, though it may bind to a metal's ion, and H₂O, NH₃, HF and H₂ to any cation. Nothing here includes pinholes, cracks, grain boundaries, pores wider than a cell or transport after a reaction, any of which can carry far more in a real film. The potential searched the windows, dropping any hop in which the gas reacts, and it alone shows that a path joins up. DFT converged those of its tops that could be the highest, and their rivals, and then relaxed to both sides of the highest. A ring is a loop of the film's bonds at that top. The gas is followed in straight lines from the top to the minima on both sides, and may cross the smallest ring well before or after the top, which counts only if that ring is still whole. A larger ring is also named if one was found around the gas at the top. A top's lowest vibration is taken for the one along the path, and is left out. The gas's vibrations are harmonic, with the film held. One whose force constant is negative or under 0.05 eV/Å² is listed as soft, and is raised to that wherever it's used. The film's strain energy is that of its atoms as they stand, with the gas taken away, minus the relaxed film's. Two of the film's atoms count as bonded up to 0.33 Å beyond their covalent radii's sum, but not a metal to a metal, Si or Ge, nor two cations that only share an edge. A bond is listed as broken or made only if their distance also changes by more than 0.5 Å.", "cells_with_a_value": 5, "doubts": ["Some of these results are doubtful; see the notes after them."], "median_barrier_to_permeation_eV": {"r²SCAN+rVV10": 0.16, "rev-vdW-DF2": 0.26, "PBE0-D3(BJ)": 0.26, "r²SCAN": 0.4}, "methods_with_dispersion_agree_on_that": {"on_the_sign": true, "spread_eV": 0.1, "as_a_percent_of_r²SCAN+rVV10's": 62}, "median_barrier_to_diffusion_eV": {"r²SCAN+rVV10": 0.46, "rev-vdW-DF2": 0.55, "PBE0-D3(BJ)": 0.45, "r²SCAN": 0.47}, "r²SCAN+rVV10's_medians_with_the_gas's_zero-point_energy_eV": {"permeation": 0.2, "diffusion": 0.47}, "rough_permeability": {"about": "By transition-state theory at each cell's highest top alone: (kT/h) × (q_top/q_gas) × exp(−E/kT) × L²/(3V) ÷ RT. E is the barrier to permeation with no zero-point energy, L the path's repeat and V the cell's volume. q_top is the partition function of the gas's vibrations there, less the lowest, and q_gas the free ideal gas's in a unit volume, both from the bottoms of their wells. Every method takes r²SCAN+rVV10's vibrations. For a dilute gas, the flux through a film is this times the difference in pressure, divided by the thickness. It leaves out other paths and tops, tunnelling, the film's own motion and any change in the film on heating. It's therefore uncertain by a power of ten at best, and by many where the barrier is high, the film is cold or the cells differ.", "median_log10_of_mol_per_m_s_Pa": {"25 °C": {"r²SCAN+rVV10": -18.7, "rev-vdW-DF2": -20.5, "PBE0-D3(BJ)": -20.3, "r²SCAN": -22.8}, "200 °C": {"r²SCAN+rVV10": -17.4, "rev-vdW-DF2": -18.5, "PBE0-D3(BJ)": -18.4, "r²SCAN": -20.0}, "400 °C": {"r²SCAN+rVV10": -16.7, "rev-vdW-DF2": -17.5, "PBE0-D3(BJ)": -17.4, "r²SCAN": -18.5}}, "r²SCAN+rVV10's_in_each_cell": {"25 °C": [-14.4, -20.4, -18.3, -18.7, -33.8], "200 °C": [-14.5, -18.5, -17.2, -17.4, -27.1], "400 °C": [-14.5, -17.4, -16.5, -16.7, -23.7]}}, "by_cell": {"cell 1": {"search": "The potential tried 71 windows and relaxed 15 hops among 64 sites, in 13,751 force calls. The path repeats after 11.6 Å. DFT was run at 1 of its 4 tops, and at 1 of rival paths. It found a dip beside the highest, and so searched on beyond that.", "highest_top": {"energy_above_the_free_gas_eV": {"r²SCAN+rVV10": -0.06, "rev-vdW-DF2": -0.03, "PBE0-D3(BJ)": 0.03, "r²SCAN": 0.14}, "r²SCAN+rVV10": {"it_is": "the highest of a few structures that were relaxed across the path, as no saddle converged near the proposed one", "zero-point_energy_above_the_free_gas's_eV": 0.03, "gas's_wavenumbers_per_cm": [70, 100, 150, 220, 1920], "gas's_bonds_Å": [1.17], "nearest_contacts_Å": "N···H 2.21, O···H 2.29, N···H 2.52, O···H 2.61, N···H 2.76, N···H 2.77", "gas's_Bader_charge": -0.08, "gas's_share_of_its_free_spin": 0.97, "from_its_centre_to_the_untouched_film's_nearest_atom_Å": 2.06, "film's_largest_move_Å": "H 0.72", "film's_strain_energy_eV": 0.11, "film's_bonds_changed": "none", "gas's_atoms_from_its_centre_Å": "N 0.19 -0.01 -0.59; O -0.17 0.01 0.52", "film's_atoms_within_4_Å_of_that_centre": "H -1.90 1.51 0.40; H -1.57 -0.27 -1.90; H 1.94 -1.49 0.45; H 0.73 -2.23 1.51; H 1.24 2.63 0.33; H 2.45 1.57 -0.39; H 2.24 1.59 1.37; C 1.72 -2.36 1.07; C -2.53 1.80 -0.44; H -0.29 1.97 -2.47; C 2.25 2.22 0.47; H -1.74 -2.61 -0.65; Si -2.92 0.29 -1.55; H 0.23 -3.39 -1.37; H -2.98 -1.13 1.83; H 2.45 -2.38 1.89; H 3.57 -1.37 -0.98; N -0.88 2.75 -2.75"}}, "barrier_to_diffusion_eV": {"r²SCAN+rVV10": 0.24, "rev-vdW-DF2": 0.29, "PBE0-D3(BJ)": 0.28, "r²SCAN": 0.26}, "the_step_across_that_top_in_r²SCAN+rVV10": {"gas's_move_Å": 2.6, "film's_largest_move_Å": 0.7, "smallest_ring_found_that_the_gas_passes_through": "Si₁₂C₆N₆", "top_above_the_minima_on_its_two_sides,_at_the_relaxations'_settings_eV": [0.25, 0.01]}}, "cell 2": {"search": "The potential tried 71 windows and relaxed 24 hops among 63 sites, in 20,668 force calls. The path repeats after 11.3 Å. DFT was run at 1 of its 5 tops, and at 0 of rival paths.", "highest_top": {"energy_above_the_free_gas_eV": {"r²SCAN+rVV10": 0.26, "rev-vdW-DF2": 0.36, "PBE0-D3(BJ)": 0.34, "r²SCAN": 0.48}, "r²SCAN+rVV10": {"it_is": "a converged saddle", "zero-point_energy_above_the_free_gas's_eV": 0.04, "gas's_wavenumbers_per_cm": [110, 150, 170, 220, 1950], "gas's_bonds_Å": [1.166], "nearest_contacts_Å": "N···H 2.14, O···H 2.19, O···H 2.37, O···H 2.42, N···H 2.54, O···H 2.57", "gas's_Bader_charge": -0.05, "gas's_share_of_its_free_spin": 0.97, "from_its_centre_to_the_untouched_film's_nearest_atom_Å": 1.89, "film's_largest_move_Å": "H 0.77", "film's_strain_energy_eV": 0.2, "film's_bonds_changed": "none", "gas's_atoms_from_its_centre_Å": "N -0.59 0.18 0.04; O 0.52 -0.16 -0.04", "film's_atoms_within_4_Å_of_that_centre": "H -1.50 -1.73 0.41; H 0.72 -1.35 1.79; H 1.06 1.85 -1.17; H 0.70 0.56 -2.35; H 0.35 1.86 1.69; H -0.22 -2.59 -0.41; H 1.65 0.76 2.13; C 0.79 1.65 -2.20; C -1.32 -2.53 -0.32; C 1.41 1.82 1.97; H 1.98 2.17 1.11; H -0.75 -1.48 2.77; C 0.30 -1.78 2.70; H -1.07 -1.33 -2.77; H -1.93 1.76 -1.98; Si -2.08 -2.02 -1.92; H -3.12 -1.02 -1.56; Si -0.84 2.38 -2.77; H 1.60 1.97 -2.86; H 0.60 3.81 0.16; H 0.82 -1.32 3.55; H 2.20 -3.24 0.21"}}, "barrier_to_diffusion_eV": {"r²SCAN+rVV10": 0.62, "rev-vdW-DF2": 0.7, "PBE0-D3(BJ)": 0.63, "r²SCAN": 0.61}, "the_step_across_that_top_in_r²SCAN+rVV10": {"gas's_move_Å": 5.2, "film's_largest_move_Å": 0.1, "smallest_ring_found_that_the_gas_passes_through": "Si₁₃C₁₀N₃", "top_above_the_minima_on_its_two_sides,_at_the_relaxations'_settings_eV": [0.56, 0.49]}}, "cell 3": {"search": "The potential tried 71 windows and relaxed 13 hops among 26 sites, in 15,742 force calls. The path repeats after 11.1 Å. DFT was run at 1 of its 3 tops, and at 0 of rival paths. It found a dip beside the highest, and so searched on beyond that.", "highest_top": {"energy_above_the_free_gas_eV": {"r²SCAN+rVV10": 0.14, "rev-vdW-DF2": 0.22, "PBE0-D3(BJ)": 0.18, "r²SCAN": 0.39}, "r²SCAN+rVV10": {"it_is": "a converged saddle", "zero-point_energy_above_the_free_gas's_eV": 0.04, "gas's_wavenumbers_per_cm": [120, 160, 170, 220, 1950], "gas's_bonds_Å": [1.166], "nearest_contacts_Å": "N···H 2.09, O···H 2.22, O···H 2.31, N···H 2.39, N···H 2.52, N···H 2.81", "gas's_Bader_charge": -0.05, "gas's_share_of_its_free_spin": 0.96, "from_its_centre_to_the_untouched_film's_nearest_atom_Å": 1.97, "film's_largest_move_Å": "H 0.32", "film's_strain_energy_eV": 0.12, "film's_bonds_changed": "none", "gas's_atoms_from_its_centre_Å": "N -0.11 -0.19 -0.58; O 0.10 0.17 0.51", "film's_atoms_within_4_Å_of_that_centre": "H -2.14 -0.15 -0.11; H 1.98 -0.94 0.09; H -0.80 -2.61 -0.45; H 0.03 1.55 2.36; H -0.15 -2.62 1.20; H -0.67 0.62 -2.76; C 2.44 -1.62 -0.63; C -2.98 -0.31 0.57; H 2.32 -1.15 -1.61; N 1.21 2.77 -0.53; C -0.12 -3.13 0.23; H 2.61 1.05 1.94; H -3.10 -1.40 0.70; N -1.73 2.63 -1.46; C 0.16 2.64 2.35; Si 1.58 3.06 1.18; Si -0.16 3.34 -1.46; Si 1.59 -3.29 -0.49; H 1.69 0.40 3.35; Si -3.03 0.63 2.19; H 2.12 -2.26 2.23; Si -1.67 1.68 -3.03; H 0.23 2.85 -2.78"}}, "barrier_to_diffusion_eV": {"r²SCAN+rVV10": 0.42, "rev-vdW-DF2": 0.46, "PBE0-D3(BJ)": 0.37, "r²SCAN": 0.43}, "the_step_across_that_top_in_r²SCAN+rVV10": {"gas's_move_Å": 1.7, "film's_largest_move_Å": 0.5, "smallest_ring_found_that_the_gas_passes_through": "Si₁₃C₆N₇", "top_above_the_minima_on_its_two_sides,_at_the_relaxations'_settings_eV": [0.1, 0.14]}}, "cell 4": {"search": "The potential tried 73 windows and relaxed 50 hops among 60 sites, in 30,998 force calls. The path repeats after 11.6 Å. DFT was run at 1 of its 8 tops, and at 1 of rival paths.", "highest_top": {"energy_above_the_free_gas_eV": {"r²SCAN+rVV10": 0.16, "rev-vdW-DF2": 0.26, "PBE0-D3(BJ)": 0.26, "r²SCAN": 0.4}, "r²SCAN+rVV10": {"it_is": "a converged saddle", "zero-point_energy_above_the_free_gas's_eV": 0.04, "gas's_wavenumbers_per_cm": [130, 140, 180, 230, 1910], "gas's_bonds_Å": [1.17], "nearest_contacts_Å": "N···H 2.12, O···H 2.13, O···H 2.22, N···H 2.25, O···H 2.28, O···H 2.57", "gas's_Bader_charge": -0.08, "gas's_share_of_its_free_spin": 0.96, "from_its_centre_to_the_untouched_film's_nearest_atom_Å": 1.95, "film's_largest_move_Å": "H 0.60", "film's_strain_energy_eV": 0.14, "film's_bonds_changed": "none", "gas's_atoms_from_its_centre_Å": "N 0.14 0.57 0.22; O -0.12 -0.50 -0.19", "film's_atoms_within_4_Å_of_that_centre": "H 2.19 0.10 -0.07; H -1.85 0.23 -1.21; H -0.67 -1.22 1.83; H 1.52 0.02 1.91; H -2.02 -1.71 -0.49; N -1.38 -0.85 2.45; C -2.24 1.19 -1.53; H 1.34 2.27 -1.38; H 0.58 -2.75 -1.19; N -2.71 1.24 1.25; Si -2.84 -0.49 1.61; Si -1.09 2.65 -1.64; H 0.76 1.50 -2.86; C 0.66 2.39 -2.23; C -2.98 -1.55 0.03; C 2.07 -0.17 2.84; H -0.44 3.46 0.50; Si 3.57 -0.40 -0.22; H 0.61 -3.20 1.79; N 1.57 -2.86 1.82; N -1.12 3.66 -0.23; Si -3.45 1.71 -0.26; H 1.54 0.42 3.58; C 1.06 -3.70 -0.90"}}, "barrier_to_diffusion_eV": {"r²SCAN+rVV10": 0.46, "rev-vdW-DF2": 0.55, "PBE0-D3(BJ)": 0.45, "r²SCAN": 0.47}, "the_step_across_that_top_in_r²SCAN+rVV10": {"gas's_move_Å": 3.6, "film's_largest_move_Å": 0.6, "smallest_ring_found_that_the_gas_passes_through": "Si₁₃C₈N₅", "top_above_the_minima_on_its_two_sides,_at_the_relaxations'_settings_eV": [0.37, 0.23]}}, "cell 5": {"search": "The potential tried 71 windows and relaxed 19 hops among 51 sites, in 20,595 force calls. The path repeats after 11.5 Å. DFT was run at 1 of its 4 tops, and at 1 of rival paths.", "highest_top": {"energy_above_the_free_gas_eV": {"r²SCAN+rVV10": 1.01, "rev-vdW-DF2": 1.08, "PBE0-D3(BJ)": 1.1, "r²SCAN": 1.25}, "r²SCAN+rVV10": {"it_is": "the highest of a few structures that were relaxed across the path, as no saddle converged near the proposed one", "zero-point_energy_above_the_free_gas's_eV": 0.05, "gas's_wavenumbers_per_cm": [200, 220, 240, 270, 1910], "gas's_bonds_Å": [1.17], "nearest_contacts_Å": "O···H 2.02, N···H 2.10, O···H 2.22, O···H 2.24, N···H 2.31, N···H 2.42", "gas's_Bader_charge": -0.1, "gas's_share_of_its_free_spin": 0.96, "from_its_centre_to_the_untouched_film's_nearest_atom_Å": 1.37, "film's_largest_move_Å": "H 1.12", "film's_strain_energy_eV": 0.66, "film's_bonds_changed": "none", "gas's_atoms_from_its_centre_Å": "N -0.62 0.03 -0.06; O 0.54 -0.03 0.05", "film's_atoms_within_4_Å_of_that_centre": "H -0.16 -1.63 1.41; H 1.06 -0.04 -1.90; H -0.92 1.12 1.71; H 0.51 1.95 1.10; H -0.56 0.52 -2.32; C -0.40 2.08 1.69; C 0.43 0.31 -2.71; C 0.20 -2.59 1.05; H -2.24 -1.47 -1.04; N -1.55 -2.03 -1.56; H -0.43 2.63 -1.53; Si -0.50 -3.12 -0.63; H 0.89 1.25 -3.05; H 2.59 -1.46 1.94; H 2.83 -2.06 -0.75; H -2.57 0.95 2.48; Si -1.40 3.34 0.75; Si 2.05 -2.74 1.41; C -1.07 3.38 -1.07; H -0.25 -3.29 1.76; H 1.07 -0.93 3.52; H 2.25 -1.83 -2.66; H -3.44 1.90 0.60"}}, "barrier_to_diffusion_eV": {"r²SCAN+rVV10": 1.42, "rev-vdW-DF2": 1.51, "PBE0-D3(BJ)": 1.41, "r²SCAN": 1.45}, "the_step_across_that_top_in_r²SCAN+rVV10": {"gas's_move_Å": 7.1, "film's_largest_move_Å": 0.1, "smallest_ring_found_that_the_gas_passes_through": "Si₁₂C₅N₇", "top_above_the_minima_on_its_two_sides,_at_the_relaxations'_settings_eV": [1.29, 1.35]}}}, "notes_on_the_results": {"doubts": ["In r²SCAN+rVV10 the gas stops in a dip beside cell 1's highest top, and the top beyond that dip wasn't found, so the value is only a lower bound for that path."]}, "run_times": ["r²SCAN+rVV10 relaxation and vibrations of the free gas, in VASP (2 atoms): 623 s on 16 vCPUs (Intel Xeon).", "single points in r²SCAN+rVV10, then rev-vdW-DF2, then r²SCAN, then PBE0-D3(BJ), in VASP, 16 runs (2 to 142 atoms): 379 to 2,570 s each on 16 vCPUs (AMD EPYC, Intel Xeon).", "r²SCAN+rVV10 relaxation of the film alone, in VASP, 8 runs (140 atoms): 214 to 350 s each on 16 vCPUs (AMD EPYC, Intel Xeon).", "the search for sites and paths with the learned potential PET-MAD-S 1.6, 5 runs (142 atoms): 2,675 to 4,209 s each on 16 vCPUs (AMD EPYC, Intel Xeon).", "r²SCAN+rVV10 relaxation of the gas at a site, in VASP, 40 runs (142 atoms): 436 to 4,647 s each on 16 vCPUs (AMD EPYC, Intel Xeon).", "r²SCAN+rVV10 search for the saddle at a top, in VASP, 19 runs (142 atoms): 681 to 6,961 s each on 16 vCPUs (AMD EPYC, Intel Xeon).", "r²SCAN+rVV10 relaxations from both sides of the highest top, in VASP, 6 runs (142 atoms): 1,262 to 8,142 s each on 16 vCPUs (AMD EPYC, Intel Xeon).", "single points in r²SCAN+rVV10, in VASP, 10 runs (140 atoms): 207 to 417 s each on 16 vCPUs (AMD EPYC, Intel Xeon).", "r²SCAN+rVV10 vibrations of the gas in the held film, in VASP, 10 runs (142 atoms): 1,410 to 2,532 s each on 16 vCPUs (AMD EPYC, Intel Xeon)."]}